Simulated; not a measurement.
{"formula": "BiF3", "space_group": "Pnma", "property": "refractive index and optical absorption", "method": {"name": "r²SCAN with spin–orbit coupling, by independent particles, with the shift that would give HSE06's gap without the coupling, and without excitons, local fields or phonons", "program": "our DFT code", "known_error": "In our tests it missed 15 measured gaps of compounds of Tl, Pb or Bi by 0.4 eV on average, mostly too low, and eight refractive indices were 4% too high."}, "notes": ["Each transition is smeared by 0.1 eV, which limits how well an onset is placed.", "The remaining notes are on the crystal's structure and ground state.", "Without spin–orbit coupling, the gap in r²SCAN of a compound of Pb, Bi or Po can be far wider than the real one, as it is in PbTe and Bi₂Te₃.", "With spin–orbit coupling a gap in r²SCAN is usually too narrow, so it needn't be nearer the real one than the gap without."], "structure": {"cell": {"a": 6.552, "b": 7.051, "c": 4.814}, "sites": [["Bi", "4c", 0.1368, 0.25, 0.0355], ["F", "4c", 0.4635, 0.25, 0.876], ["F", "8d", 0.1641, 0.5594, 0.8593]], "relaxed_in": "r²SCAN", "starting_structure": "a calculated one from the Materials Project"}, "values": {"refractive_index_at_long_wavelengths": 1.88, "electronic_permittivity": 3.54, "refractive_index_at_589_nm": 1.92, "refractive_index_at_589_nm_by_polarisation": {"along a": 1.95, "along b": 1.93, "along c": 1.89}, "birefringence_at_long_wavelengths": 0.061, "birefringence_at_589_nm": 0.062, "abbe_number": 29, "onset_of_direct_absorption_at_1_per_μm_eV": 5.14, "onset_above_band_gap_eV": 0.07, "onset_of_direct_absorption_at_10_per_μm_eV": 5.16, "direct_absorption_at_589_nm_per_μm": 0, "efficiency_of_an_ideal_solar_cell_0.5_μm_thick_by_direct_absorption_percent": 0.0}, "measured": ["Measured on BiF3 (cubic, Fm-3m): refractive index 1.74 (at 589 nm).", "Measured on BiF3 (phase not stated): refractive index 1.74 (at 589 nm).", "Measured on BiF3 (phase not stated): refractive index 1.64 (at 10000 nm)."], "ground_state": {"method": "r²SCAN", "program": "our DFT code", "energy_above_hull_meV_per_atom": 0, "magnetic_order": "none"}, "notes_on_the_results": {"notes": ["Every transition is moved up by 0.86 eV, which without the coupling would make the least direct gap 6.28 eV, as in HSE06. The coupling narrows r²SCAN's least direct gap by 1.14 eV, to 4.28 eV, which the shift makes 5.14 eV. It narrows r²SCAN's band gap by 1.10 eV, and the same change turns the 6.17 eV in HSE06 into 5.07 eV.", "All polarisations reach 1 per μm together, at 5.14 eV.", "Up to 12 eV, the mean ε₂, smoothed, has peaks of 4.9 at 5.7 eV, 5.4 at 8.1 eV and 3.6 at 9.9 eV.", "Without the coupling, by the same functional and shift, absorption would reach 1 per μm at 6.28 eV, which is 0.11 eV above its band gap of 6.17 eV; the spread between polarisations would be 0.12 eV; the index at 589 nm would be 1.86; the Abbe number would be 38.6; a film's efficiency would be 0.0%.", "The remaining notes are on the crystal's structure and ground state.", "Only estimates put some other structures of this formula higher, so one may still be lower. They rest partly on stored DFT results in ABINIT's r²SCAN and our DFT code's r²SCAN+D4, shifted by a fit to the scale of our DFT code's r²SCAN, and partly on structures that a learned potential relaxed, and DFT didn't."]}, "run_times": {"this_property": ["Our DFT code, r²SCAN single point (16 atoms, 48 k-points): 4 s on 4 vCPUs (AMD EPYC).", "Our DFT code, HSE06 single point with band energies (16 atoms, 36 k-points, bands at 5 k-points): 74 s on 16 vCPUs (AMD EPYC).", "Our DFT code, r²SCAN+SOC single point with band energies (16 atoms, 48 k-points, with a search for the band edges): 3.0 min on 16 vCPUs (AMD EPYC).", "Our DFT code, r²SCAN+SOC single point with independent-particle optics (16 atoms, 128 k-points, 1,024-point k-mesh for the optics, 98 empty bands): 26 min on 16 vCPUs (AMD EPYC).", "Our DFT code, r²SCAN single point with independent-particle optics (16 atoms, 128 k-points, 1,024-point k-mesh for the optics, 49 empty bands): 37 s on 16 vCPUs (AMD EPYC).", "Our DFT code, r²SCAN single point with independent-particle optics (16 atoms, 72 k-points, 49 empty bands): 4.4 min on 4 vCPUs (Intel Xeon).", "Together these used 8.6 vCPU-hours."]}}